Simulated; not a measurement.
{"formula": "Sc2RuGaC", "space_group": "P4/mmm", "property": "plasma frequency and Fermi velocity", "method": {"name": "r²SCAN", "program": "The DFT code and BoltzTraP2 26.3.1", "known_error": "In our tests on 28 metals, its plasma frequencies missed the measured ones by 13% in the median and were mostly too high, most of all in the magnets Fe and FeSn, at 1.7 and 2.6 times the measured."}, "notes": ["BoltzTraP2 interpolated the bands from 245 irreducible k-points. The sums over the Fermi surface are at 300 K, without spin–orbit coupling. The plasma frequency is Drude's, unscreened. All electrons are taken to have one mean free path λ, which isn't calculated. Correlations that make electrons heavier are left out."], "values": {"plasma_frequency_eV": 4.77, "rms_fermi_velocity_1e5_m_per_s": 5.41, "resistivity_times_mean_free_path_1e-16_ohm_m2": 12.0, "lowest_plasma_frequency_eV": 4.45, "highest_plasma_frequency_eV": 5.36, "resistivity_times_mean_free_path_along_best_axis_1e-16_ohm_m2": 9.35, "resistivity_times_mean_free_path_along_worst_axis_1e-16_ohm_m2": 13.9}, "structure": {"cell": {"a": 4.512, "c": 3.889}, "sites": [["Sc", "2e", 0, 0.5, 0.5], ["Ru", "1a", 0, 0, 0], ["Ga", "1c", 0.5, 0.5, 0], ["C", "1b", 0, 0, 0.5]], "relaxed_in": "r²SCAN", "starting_structure": "a calculated one from the Alexandria database"}, "ground_state": {"method": "r²SCAN", "program": "dft", "energy_above_hull_meV_per_atom": 66, "magnetic_order": "none"}, "notes_on_the_results": {"notes": ["The plasma frequency is 4.45 eV in the ab plane and 5.36 along c, with a root mean square of 4.77. On their own k-mesh, these sums have 0.47 states per eV and atom at the Fermi level.", "The resistivity times λ is 13.9 × 10⁻¹⁶ Ω m² in the ab plane and 9.35 along c, with a harmonic mean of 12.0."]}, "run_times": {"this_property": ["r²SCAN single point with band energies, 3 runs (5 atoms, 504 k-points): from 6 s (bands at 100 k-points) to 16 s (bands at 320 k-points) on 4 vCPUs (AMD EPYC), summing to 37 s.", "BoltzTraP2, band interpolation and Boltzmann transport, 2 runs (5 atoms, 4 bands): 6 s (100 irreducible k-points) and 6 s (245 irreducible k-points) on 4 vCPUs (AMD EPYC).", "Together these used 3.3 vCPU-minutes."]}}